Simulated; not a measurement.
{"formula": "HgIn2Te4", "space_group": "I-4", "property": "relaxed structure and ground state", "method": {"name": "BEEF-vdW", "program": "VASP 6.6.1", "in_general": "The crystal is relaxed with density functional theory in VASP, a plane-wave PAW code, using BEEF-vdW, a nonlocal van der Waals functional that was trained on molecules, solids and surfaces, with spin. DFT starts from a learned potential's guess (PET-MAD or PET-OMat) where that lies near the starting structure, and from the starting structure too where the guess goes far. A few collinear magnetic orders are tried wherever a moment survives, and the relaxation keeps the starting symmetry unless such an order lowers it. All this is at 0 K, for perfectly ordered crystals, without zero-point energy, spin–orbit coupling or a Hubbard U. VASP gives the energies, forces and stresses, and our own optimiser moves the atoms and the cell, with the stress corrected for the finite cutoff.", "caveats": ["Spin–orbit coupling, which is left out, may narrow or close this gap. In our tests on 257 tellurides, pooled over methods from PBE and r²SCAN to hybrids and G₀W₀, it took 0.2 eV off the gap in the median, and up to 0.6.", "Two orderings of Hg and In have been reported. This is the one in I-4, and the one in I-42m is calculated apart."]}, "values": {"volume_Å3_per_atom": 38.16, "density_g_per_cm3": 5.85, "formation_energy_eV_per_atom": -0.262, "band_gap_eV": 0.5, "least_direct_gap_eV": 0.5, "magnetic_order": "none"}, "structure": {"cell": {"a": 6.465, "c": 12.783}, "sites": [["Hg", "2a", 0, 0, 0], ["In", "2b", 0, 0, 0.5], ["In", "2c", 0, 0.5, 0.25], ["Te", "8g", 0.2228, 0.2695, 0.6381]], "relaxed_in": "BEEF-vdW", "starting_structure": "a measured one from the Crystallography Open Database", "before_relaxation": {"space_group": "I-4", "cell": {"a": 6.186, "c": 12.37}, "sites": [["Hg", "2a", 0, 0, 0], ["In", "2b", 0, 0, 0.5], ["In", "2c", 0, 0.5, 0.25], ["Te", "8g", 0.23, 0.27, 0.635]]}}, "measured": ["Measured at an unlisted temperature: a = 6.186 Å and c = 12.370 Å (Hahn et al., Zeitschrift für anorganische und allgemeine Chemie 279, 241, 1955; COD 1537380). The relaxed volume is 12.9% larger. In the measured cell, the relaxed fractional coordinates put every atom within 0.06 Å of its measured place."], "notes_on_the_results": {"notes": ["Relaxed HgIn₂Te₄: space group I-4, 7 atoms in the primitive cell, 38.16 Å³ per atom, 5.85 g/cm³", "Neighbours: Hg has 4 Te at 2.92 Å [HgTe₄ tetrahedron]. In1 has 4 Te at 2.87 Å [InTe₄ tetrahedron, angles 104 to 112°]. In2 has 4 Te at 2.88 Å [InTe₄ tetrahedron, angles 104 to 120°]. Te has 2 In at 2.87 and 2.88 Å and 1 Hg at 2.92 Å.", "Formation energy: −0.262 eV per atom, from fcc Hg (space group Fm-3m, not its usual form; BEEF-vdW hardly binds mercury, so this is a much expanded insulator, and not the metal), tetragonal In (space group I4/mmm) and trigonal Te (space group P3_121).", "Magnetism: no moments survive from a start with parallel spins.", "Band gap (BEEF-vdW): 0.50 eV, direct, at Γ. Spin–orbit coupling, which is left out, may narrow or close this gap. In our tests on 257 tellurides, pooled over methods from PBE and r²SCAN to hybrids and G₀W₀, it took 0.2 eV off the gap in the median, and up to 0.6."]}, "run_times": {"this_calculation": ["VASP, BEEF-vdW single point, 2 runs (7 atoms): 35 s (16 k-points, spin-polarised, light settings) and 81 s (128 k-points) on 16 vCPUs.", "The learned potential PET-OMat, finite-difference Hessian to precondition DFT's relaxation, 2 runs (7 atoms): 8 to 12 s each on 4 vCPUs (Intel Xeon).", "VASP, BEEF-vdW relaxation, 2 runs (7 atoms): 2.4 min (75 k-points, 3 steps) and 2.6 min (36 k-points, 4 steps) on 16 vCPUs.", "VASP, BEEF-vdW single point with band energies (7 atoms, 75 k-points, bands at 83 k-points): 2.7 min on 16 vCPUs (AMD EPYC).", "Together these used 2.6 vCPU-hours."]}}